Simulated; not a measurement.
{"material": "amorphous SiO₂/largely crystalline HfO₂ with an oxide layer of 50% Gd and 50% Ti", "family": "dipole layers between amorphous silica and largely crystalline hafnia", "design": {"dopant": "Gd", "codopant": "Ti", "share": 50}, "added_cations_1e14_per_cm2": {"Gd": 3.63, "Ti": 3.63}, "method": "Learned potentials made this structure. NEP89 quenched the two films, and PET-MAD relaxed them, and then, with every mass set to 25 u, melted the middle of the stack at 5000 K, held it at 3200 K for 4.5 ps, cooled it to 1400 K in 9 ps and then to 100 K, and relaxed it. r²SCAN in VASP at 420 eV (PAW, Γ point, dipole correction) then relaxed it for up to 12 steps, towards 0.12 eV/Å. Atoms tagged 0 stayed where the potentials put them, and those tagged 2 moved as one body. A threshold shift is the vacuum step of a blank, which is the same stack with a layer of HfO₂, less this stack's. The learned potential is poor for open 4f shells, so it melted Y in place of Gd, and only the DFT relaxation tells the two apart. There Gd is trivalent, with its 4f electrons held in the core, so their levels are left out of the gap. Our DFT code has no PAW file of Eu, Gd or Yb with 4f in the core, so VASP calculated these cells. The undoped ones are our DFT code's.", "check_against_measurements": "This method missed its check: for six elements, differences between mean shifts were 0.32 V off, where 0.25 was allowed and predicting no change gives 0.44. That supports a large change's direction, and not its size. The other quantities are unchecked. Measured with Gd alone, in other stacks: about −0.35 V from a cap of unknown dose, though +0.11 V without the gate's silicon overlayer (Caraveo-Frescas et al., Applied Physics Letters, 2012). Measured with Ti alone, in other stacks: about +0.25 V for 1 nm of its oxide (Maeng et al., Applied Physics Letters 96, 082905, 2010).", "limits": "There is no silicon channel, gate metal or fixed charge, and the layer was put at the interface by hand. The potentials have no explicit long-range electrostatics. PET-MAD's energies favour large dipoles more than r²SCAN's do, so it probably exaggerates differences between layers. The slab's free faces can set its gap. The melt's height is fixed by an assumed volume for each oxide, which the added thickness mostly repeats.", "note": "This is one small glass. Its step scatters from glass to glass by 0.6 to 1.2 V, depending on the layer, so only the mean of many is a prediction. A state's shares are of its weight inside VASP's PAW spheres, and another division would give other shares.", "zero_of_the_shifts": "The blank only adds HfO₂ to HfO₂, which should shift nothing, yet its vacuum step lies 0.26 ± 0.05 V from that of the stack with no layer, for an unknown cause. So the zero of these shifts is unsure by about that much, and those from the blank were mostly more negative than the measured ones.", "threshold_shift_of_all_cells_V": {"mean": -0.309, "standard_error": 0.072, "cells": 126, "mean_from_the_stack_with_no_layer": -0.04}, "r2SCAN": {"vacuum_step_hafnia_less_silica_eV": -0.947, "slab_gap_eV": 2.791, "highest_filled_state_shares": {"O": 0.95, "Si": 0.0, "Hf": 0.05, "Ti": 0.0, "Gd": 0.0}, "lowest_empty_state_shares": {"O": 0.08, "Si": 0.0, "Hf": 0.03, "Ti": 0.88, "Gd": 0.01}, "threshold_shift_V": -0.877, "largest_force_left_eV_per_angstrom": 0.1, "dopants": {"Gd": {"effective_coordination_number": 5.42, "oxygen_bond_angstrom": 2.299, "share_of_its_oxygens_on_Si": 0.43, "share_of_its_oxygens_on_Hf": 0.65}, "Ti": {"effective_coordination_number": 4.17, "oxygen_bond_angstrom": 1.864, "share_of_its_oxygens_on_Si": 0.62, "share_of_its_oxygens_on_Hf": 0.31}}, "Si_O_Si_bridges": 39, "oxygens_on_one_Si": 18, "O_O_bonds": 0}, "structure_from_the_learned_potentials": {"cell_angstrom": [10.5, 10.5, 29.0], "elements": "O Si O O O O O O Si Si O O O Si O O O Si O O Si O O O Si Si O Si Si Si Si O O O O O O Si Si O Si O Si O O O O O Si Si O O O Si O O O Si O O Si O Si O O Si Si O O O O O Hf O O O Hf O O O O O O O O O Hf O Hf O O O O O O O Hf O O O O O Hf O Hf O O O Hf O Hf Hf Hf O O O Hf O Hf Hf O O O Hf Hf O Hf O Hf O O Hf O O O Hf O Hf Hf Hf O Hf O O Ti Gd O Gd O Gd O O Gd O Ti O Ti O O O Ti O O O O O", "tags": "1100001100011111010100011011000110001000100101011100010010010101011010002121112222112222121221221112211112122222121211112112212221221111121221111111111111111111111111", "positions_angstrom": [[9.209, 2.973, 12.117], [0.718, 1.216, 9.245], [7.84, 9.416, 5.671], [8.157, 5.403, 7.46], [1.144, 0.239, 5.918], [3.814, 4.537, 5.658], [3.297, 7.517, 15.445], [6.83, 0.801, 9.639], [5.002, 1.686, 6.193], [2.759, 5.348, 6.621], [5.724, 2.92, 5.447], [0.358, 10.116, 12.712], [4.934, 9.513, 10.379], [4.741, 9.029, 11.951], [3.859, 2.749, 12.404], [3.247, 5.434, 12.048], [7.448, 3.324, 8.968], [8.587, 8.923, 11.198], [1.737, 1.59, 8.04], [1.616, 0.381, 10.326], [8.158, 5.497, 5.832], [0.932, 2.723, 5.719], [3.029, 6.828, 6.039], [9.321, 4.747, 9.935], [9.247, 6.959, 13.578], [9.995, 9.21, 8.723], [9.872, 8.62, 10.226], [10.102, 3.72, 10.943], [6.322, 9.556, 6.237], [4.019, 7.942, 6.655], [8.679, 4.283, 8.51], [5.152, 5.722, 10.044], [8.496, 7.94, 12.477], [1.177, 5.092, 6.52], [6.14, 9.698, 7.855], [0.122, 8.522, 5.675], [0.384, 8.646, 16.57], [4.744, 5.787, 8.517], [5.435, 4.437, 5.902], [9.903, 0.354, 8.773], [4.764, 5.832, 11.619], [5.652, 0.36, 5.576], [0.051, 3.935, 6.297], [1.387, 0.419, 15.402], [9.838, 3.474, 7.692], [5.466, 2.766, 10.452], [8.956, 8.503, 7.711], [8.592, 0.008, 11.626], [9.259, 8.397, 16.346], [6.264, 2.226, 9.135], [4.578, 7.365, 8.091], [5.369, 8.294, 5.823], [9.338, 4.465, 5.344], [4.522, 8.15, 16.395], [8.583, 6.984, 5.432], [2.973, 9.179, 6.564], [0.105, 2.45, 10.061], [1.333, 9.26, 6.521], [5.412, 1.902, 7.738], [0.904, 4.417, 11.563], [9.041, 8.372, 6.089], [3.166, 9.32, 12.381], [1.845, 1.586, 6.42], [7.334, 8.76, 10.167], [5.596, 4.886, 7.464], [5.421, 3.071, 12.065], [6.281, 9.788, 9.479], [3.397, 1.702, 6.01], [1.305, 1.93, 12.648], [3.217, 5.222, 8.203], [0.969, 8.95, 8.078], [6.674, 5.241, 5.203], [6.445, 7.845, 23.371], [5.889, 7.366, 16.618], [10.401, 6.106, 23.744], [9.866, 1.174, 17.851], [7.996, 2.097, 18.285], [8.82, 7.612, 17.741], [2.343, 9.602, 23.791], [5.148, 9.594, 23.74], [2.662, 4.347, 21.967], [10.442, 4.358, 21.781], [3.986, 9.55, 20.143], [4.074, 4.258, 17.883], [2.344, 6.097, 23.785], [7.918, 0.848, 21.98], [6.444, 0.846, 23.367], [7.59, 9.599, 23.797], [0.41, 0.629, 19.606], [10.449, 0.849, 21.784], [8.751, 5.438, 13.541], [10.394, 2.61, 23.735], [2.668, 0.847, 21.976], [1.285, 7.018, 18.601], [5.199, 7.839, 21.782], [7.92, 7.852, 21.986], [10.054, 0.899, 15.847], [1.077, 2.551, 19.92], [5.707, 9.782, 12.977], [5.191, 4.344, 21.774], [2.338, 2.602, 23.786], [2.018, 0.804, 18.231], [2.941, 7.968, 19.674], [4.322, 1.585, 17.768], [3.166, 0.77, 16.283], [10.45, 7.863, 21.791], [2.408, 2.726, 16.415], [7.914, 4.353, 21.974], [3.782, 6.096, 22.258], [7.585, 2.599, 23.786], [9.032, 6.102, 22.27], [1.194, 4.351, 23.364], [1.053, 4.076, 16.01], [5.197, 0.841, 21.779], [1.273, 9.207, 19.784], [5.147, 6.09, 23.736], [7.369, 5.973, 17.351], [9.007, 2.613, 20.059], [10.137, 4.224, 19.514], [5.071, 4.589, 19.614], [5.143, 2.597, 23.733], [2.007, 4.406, 14.179], [3.483, 8.133, 17.732], [1.2, 7.852, 23.374], [1.195, 0.851, 23.369], [9.482, 6.091, 20.14], [3.784, 9.598, 22.263], [7.59, 6.095, 23.795], [9.028, 2.602, 22.261], [3.731, 6.125, 20.128], [10.4, 9.61, 23.755], [3.778, 2.598, 22.256], [3.949, 2.736, 20.13], [1.095, 4.235, 18.058], [9.33, 9.678, 20.082], [5.406, 3.076, 16.699], [4.636, 1.802, 15.252], [6.44, 4.346, 23.362], [10.108, 7.929, 19.585], [9.036, 9.602, 22.275], [2.668, 7.85, 21.979], [2.577, 2.774, 18.564], [4.634, 9.736, 15.986], [7.15, 0.518, 18.871], [2.236, 3.606, 12.57], [8.078, 3.583, 14.227], [8.837, 1.181, 14.115], [6.35, 0.515, 14.578], [6.262, 3.106, 18.679], [2.269, 6.65, 13.658], [4.919, 7.378, 12.111], [6.638, 4.611, 16.022], [5.227, 0.794, 19.585], [8.831, 7.388, 15.156], [9.677, 1.118, 12.52], [6.444, 2.368, 13.124], [1.882, 0.183, 12.097], [1.126, 6.105, 15.9], [8.763, 4.434, 18.005], [7.191, 2.006, 16.305], [1.739, 7.451, 16.85], [8.682, 9.861, 16.013], [5.718, 4.693, 12.305], [0.32, 7.174, 13.376], [9.985, 2.986, 15.529], [6.435, 5.86, 19.0]]}, "structure_after_r2SCAN": {"cell_angstrom": [10.5, 10.5, 29.0], "elements": "O Si O O O O O O Si Si O O O Si O O O Si O O Si O O O Si Si O Si Si Si Si O O O O O O Si Si O Si O Si O O O O O Si Si O O O Si O O O Si O O Si O Si O O Si Si O O O O O Hf O O O Hf O O O O O O O O O Hf O Hf O O O O O O O Hf O O O O O Hf O Hf O O O Hf O Hf Hf Hf O O O Hf O Hf Hf O O O Hf Hf O Hf O Hf O O Hf O O O Hf O Hf Hf Hf O Hf O O Ti Gd O Gd O Gd O O Gd O Ti O Ti O O O Ti O O O O O", "tags": "1100001100011111010100011011000110001000100101011100010010010101011010002121112222112222121221221112211112122222121211112112212221221111121221111111111111111111111111", "positions_angstrom": [[9.275, 3.214, 12.053], [0.718, 1.221, 9.248], [7.84, 9.416, 5.671], [8.157, 5.403, 7.46], [1.144, 0.239, 5.918], [3.814, 4.537, 5.658], [3.432, 7.926, 15.176], [6.778, 0.84, 9.66], [5.002, 1.686, 6.193], [2.759, 5.348, 6.621], [5.724, 2.92, 5.447], [0.378, 10.293, 12.69], [4.9, 9.539, 10.345], [4.755, 9.118, 11.934], [3.905, 2.856, 12.401], [3.324, 5.531, 11.884], [7.448, 3.324, 8.968], [8.583, 9.032, 11.167], [1.737, 1.59, 8.04], [1.644, 0.438, 10.341], [8.158, 5.497, 5.832], [0.932, 2.723, 5.719], [3.029, 6.828, 6.039], [9.34, 4.834, 9.872], [9.352, 7.185, 13.501], [9.995, 9.21, 8.723], [9.866, 8.639, 10.227], [10.174, 3.835, 10.846], [6.322, 9.556, 6.237], [4.019, 7.942, 6.655], [8.679, 4.283, 8.51], [5.26, 5.792, 10.008], [8.455, 8.101, 12.472], [1.177, 5.092, 6.52], [6.14, 9.698, 7.855], [0.122, 8.522, 5.675], [0.494, 9.081, 16.28], [4.744, 5.787, 8.517], [5.435, 4.437, 5.902], [9.903, 0.354, 8.773], [4.861, 5.926, 11.569], [5.652, 0.36, 5.576], [0.051, 3.935, 6.297], [1.62, 0.77, 15.065], [9.838, 3.474, 7.692], [5.403, 2.874, 10.376], [8.956, 8.503, 7.711], [8.632, 0.129, 11.529], [9.371, 8.779, 16.145], [6.24, 2.258, 9.124], [4.578, 7.365, 8.091], [5.369, 8.294, 5.823], [9.338, 4.465, 5.344], [4.658, 8.55, 16.118], [8.583, 6.984, 5.432], [2.973, 9.179, 6.564], [0.026, 2.43, 10.068], [1.333, 9.26, 6.521], [5.412, 1.902, 7.738], [1.039, 4.541, 11.274], [9.041, 8.372, 6.089], [3.168, 9.359, 12.37], [1.845, 1.586, 6.42], [7.328, 8.821, 10.154], [5.596, 4.886, 7.464], [5.454, 3.156, 11.994], [6.255, 9.824, 9.471], [3.397, 1.702, 6.01], [1.319, 2.124, 12.494], [3.217, 5.222, 8.203], [0.969, 8.95, 8.078], [6.674, 5.241, 5.203], [6.613, 8.329, 23.037], [6.056, 7.807, 16.274], [10.57, 6.59, 23.41], [10.026, 1.525, 17.556], [8.184, 2.536, 17.96], [8.955, 8.076, 17.566], [2.511, 10.086, 23.457], [5.316, 10.078, 23.406], [2.83, 4.831, 21.633], [10.61, 4.842, 21.447], [4.127, 10.008, 19.824], [4.238, 4.695, 17.578], [2.512, 6.58, 23.451], [8.086, 1.332, 21.646], [6.612, 1.329, 23.033], [7.758, 10.083, 23.463], [0.587, 1.075, 19.306], [10.617, 1.333, 21.45], [8.977, 5.642, 13.498], [10.562, 3.094, 23.401], [2.836, 1.331, 21.642], [1.427, 7.47, 18.334], [5.367, 8.323, 21.448], [8.088, 8.336, 21.652], [10.269, 1.163, 15.592], [1.219, 3.0, 19.593], [5.735, 9.905, 12.907], [5.359, 4.828, 21.441], [2.506, 3.085, 23.452], [2.172, 1.249, 17.92], [3.093, 8.425, 19.381], [4.445, 2.054, 17.492], [3.321, 1.223, 16.011], [10.618, 8.347, 21.457], [2.51, 3.158, 16.13], [8.082, 4.837, 21.64], [3.95, 6.58, 21.924], [7.753, 3.082, 23.452], [9.2, 6.586, 21.936], [1.362, 4.835, 23.03], [1.097, 4.45, 15.778], [5.365, 1.325, 21.446], [1.434, 9.671, 19.452], [5.315, 6.574, 23.402], [7.553, 6.406, 16.979], [9.155, 3.119, 19.718], [10.303, 4.707, 19.202], [5.235, 5.05, 19.291], [5.311, 3.081, 23.399], [1.978, 4.717, 13.943], [3.65, 8.5, 17.462], [1.368, 8.336, 23.04], [1.363, 1.335, 23.035], [9.646, 6.552, 19.832], [3.952, 10.082, 21.929], [7.758, 6.579, 23.461], [9.196, 3.086, 21.927], [3.914, 6.589, 19.813], [10.568, 10.094, 23.421], [3.946, 3.082, 21.922], [4.101, 3.226, 19.819], [1.273, 4.695, 17.785], [9.509, 10.157, 19.785], [5.56, 3.502, 16.446], [4.818, 2.209, 15.028], [6.608, 4.83, 23.029], [10.259, 8.398, 19.303], [9.204, 10.086, 21.941], [2.837, 8.334, 21.645], [2.735, 3.222, 18.268], [4.76, 10.154, 15.782], [7.37, 0.942, 18.508], [2.302, 3.808, 12.419], [8.161, 3.785, 14.098], [8.973, 1.427, 13.937], [6.525, 0.722, 14.453], [6.44, 3.515, 18.401], [2.388, 7.012, 13.386], [4.952, 7.462, 12.107], [6.753, 5.026, 15.742], [5.434, 1.232, 19.255], [8.935, 7.622, 15.085], [9.736, 1.322, 12.32], [6.571, 2.436, 12.912], [1.927, 0.342, 12.139], [1.288, 6.49, 15.652], [8.996, 4.914, 17.611], [7.35, 2.454, 16.025], [1.885, 7.864, 16.576], [8.758, 10.204, 15.732], [5.784, 4.778, 12.28], [0.387, 7.507, 13.207], [10.135, 3.21, 15.326], [6.611, 6.258, 18.615]]}, "run_times": ["melt and quench of 2 cells with the learned potential PET-MAD, 64 runs (166 atoms): 3,699 to 5,642 s each on 4 vCPUs (AMD EPYC).", "r²SCAN relaxation in VASP, 128 runs (166 atoms): 1,316 to 18,866 s each on 16 vCPUs (AMD EPYC, Intel Xeon).", "HSE06 single point in VASP, 4 runs (166 atoms): 1,279 to 2,992 s each on 16 vCPUs (AMD EPYC, Intel Xeon)."]}